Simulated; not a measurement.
{"formula": "MgNi3In2", "space_group": "Cmmm", "property": "optical response and colour of a metal", "method": {"name": "r²SCAN", "program": "dft", "known_error": "In our tests on 21 metals, its reflectance near 633 nm missed the measured one by 4 percentage points in the median, but by 19 to 28 in copper, TiN and AuAl₂, and in an earlier test by 38 in VN."}, "notes": ["The spectrum is that of independent particles, without local fields or spin–orbit coupling. The free electrons' damping isn't calculated, but taken as 0.1 eV. The transitions between bands are smeared by 0.1 eV, and their lifetimes, which would smooth peaks and dips, are left out.", "A reflectance is a flat surface's at normal incidence, and the colour is that of its mirror reflection in daylight. They and ε are means over polarisations. The film is free-standing and has that mean ε, and the sunlight is AM1.5G. The sphere is far smaller than the wavelength, and a value for a range is a mean over photon energy. The dip is the lowest clear local minimum from 390 to 750 nm, and its place is only rough.", "The lowest plasmon is taken as the first energy at which ε₁ rises through zero with an ε₂ under 2, or under 5 if that zero is sharp. The strongest peak of energy loss can lie far higher. Over 8 eV ε₁ often grazes zero, so the plasmon can be many eV wide, and another zero could have counted. Its energy hasn't been tested against measurement."], "values": {"unscreened_plasma_energy_of_free_electrons_eV": 5.89, "least_unscreened_plasma_energy_over_polarisations_eV": 5.58, "polarisation_of_plasmon_and_onset": "none, as they are those of the mean ε", "lowest_plasmon_eV": 12.66, "interband_onset_eV": null, "reflectance_percent": {"450 nm": 35, "550 nm": 40, "633 nm": 45, "650 nm": 47}, "permittivity_at_633_nm": {"ε1": -1.6, "ε2": 9.3}, "dip_in_reflectance": {"wavelength_nm": 410, "reflectance_percent": 34}, "interband_ε2": {"0.5 eV": 43, "0.75 eV": 21, "1 eV": 11, "1.25 eV": 10, "1.5 eV": 10, "2 eV": 8.8, "3 eV": 9.0, "5 eV": 10}, "plasmonic_quality_−ε1/ε2_at_633_nm": 0.17, "colour_CIELAB": {"L*": 70, "a*": 2, "b*": 7, "C*": 7}, "sunlight_absorbed_by_an_opaque_piece_percent": 41, "daylight_through_a_10_nm_film_percent": 42, "width_of_hyperbolic_range_eV": 0.0, "absorption_of_a_small_sphere_in_water_um2_per_um3": {"400 to 700 nm": 20, "700 to 1350 nm": 8.5}, "mean_interband_ε2_from_800_to_2500_nm": 17}, "structure": {"cell": {"a": 4.299, "b": 12.96, "c": 3.158}, "sites": [["Mg", "2a", 0, 0, 0], ["Ni", "2c", 0.5, 0, 0.5], ["Ni", "4j", 0, 0.1707, 0.5], ["In", "4i", 0, 0.3385, 0]], "relaxed_in": "r²SCAN", "starting_structure": "a calculated one from the Alexandria database"}, "ground_state": {"method": "r²SCAN", "program": "dft", "energy_above_hull_meV_per_atom": 55, "magnetic_order": "none"}, "notes_on_the_results": {"notes": ["The free electrons' plasma energy is 5.89 eV (5.9 along a, 5.6 along b and 6.2 along c). The mean ε₁ first rises through zero at 2.10 eV, but with an ε₂ of 9.5 that is too damped to count as a plasmon. The lowest zero that is sharp, or has little loss, is the plasmon at 12.66 eV.", "Up to 8 eV, the mean ε₂ of the transitions between bands has a local peak of 20 at 3.4 eV. It is already over 1 at 0.3 eV, the lowest energy that is looked at, so no onset is given. A clear window, in which it stays under 1 just above the plasmon, is looked for only where the plasmon lies under 5 eV.", "Between 0.5 and 5 eV, a small sphere of it in water absorbs with its most prominent peak at 2.44 eV, where its cross-section for each volume is 22 μm² per μm³ and ε is −0.47 + 10i for the polarisation that absorbs most. By 5 eV that cross-section has risen further, to 51. The sphere's plasmon needs ε₁ near −3.5 and a small ε₂.", "From 2.33 eV to 2.50 eV, ε₁ is negative for one polarisation and positive for another, and that is the widest of several such stretches. But to count as hyperbolic it has to be larger in size than ε₂ in both, and no such range is 0.05 eV wide. Within that stretch it comes nearest at 2.44 eV, where ε is 2.1 + 7.5i along a, 2.0 + 8.6i along b and −0.47 + 10i along c."]}, "run_times": {"this_property": ["r²SCAN single point with independent-particle optics (6 atoms, 640 k-points, 160-point k-mesh for the optics, 90 bands, k·p interpolation between the k-points): 47 s on 4 vCPUs (AMD EPYC)."]}}